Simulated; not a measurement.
{"material": "amorphous Si₀.₈Ti₀.₂O₂ on monolayer MoSe₂", "family": "amorphous insulators on monolayer channels", "design": {"channel": "MoSe2", "host": "Si", "guest": "Ti", "share": 0.2, "nitrogen": 0}, "what": "one cell of amorphous Si₀.₈Ti₀.₂O₂", "formula": "Ti8O80Si32", "method": "Quenched from the melt with the learned potential PET-MAD, which also gave the vibrations, and relaxed with its cell in r²SCAN (our DFT code). The gap with vibrations is from one snapshot, so its difference from the gap at rest is noisy. A gap is at Γ. It passes over one filled level for every 20 anions, and up to as many empty ones that are spread over fewer than ten atoms. The optical permittivity is from r²SCAN in VASP.", "check_against_measurements": {"summary": "This method failed its check, against 20 barriers for holes by photoemission on MoS₂ and WS₂ of one or more layers. A change of insulator was 1.31 eV off (root mean square), where 0.5 was allowed and predicting no change gives 1.28. The values were 1.0 eV off, and the worst, one each of TiO₂ and ZnO, 2.5 eV. Three changes of channel on silica were 0.95 eV off, against 0.57. Six conduction edges by internal photoemission were from 0.4 eV too low to 1.4 eV too high. These figures are from before hydrogen was tethered to the anions in the melt. The channel's gap, which the barrier for electrons subtracts, is unchecked, as are the density, the permittivity and the bonds.", "properties": {}}, "caveats": ["By our own rule, a cell is partly crystallised if its cations' strongest Bragg peak is over half a perfect crystal's. Glassy ones have 0.15 to 0.4 of it, and some lie between.", "The hybrid's gaps of these glasses can miss those of real films by about 2 eV either way. Silica's is 9.9 eV against a measured 8.9 (Afanas'ev and Stesmans, 2000)."], "quench_ps": 13.8, "partly_crystallised": false, "density_g_cm3": 2.312, "optical_permittivity_zz": 2.418, "gap_ev": {"r2scan": 3.974, "hse06": 5.274, "dielectric_dependent_pbe0": 7.744, "dielectric_dependent_pbe0_with_vibrations": 7.873}, "cations": {"Si": {"anions_around": 4.0, "median_bond_angstrom": 1.623}, "Ti": {"anions_around": 5.125, "median_bond_angstrom": 1.863}}, "largest_force_left_ev_angstrom": 0.069, "structure_from_learned_potential": {"lattice_angstrom": [[12.253, 0.0, 0.0], [0.0, 12.253, 0.0], [0.0, 0.0, 12.253]], "sites_fractional": [["O", 0.0189, 0.7411, 0.6037], ["O", 0.3279, 0.8188, 0.0288], ["O", 0.8197, 0.5465, 0.2465], ["O", 0.6712, 0.411, 0.34], ["O", 0.4465, 0.5213, 0.7195], ["Si", 0.8471, 0.8075, 0.3437], ["Si", 0.1566, 0.5193, 0.5456], ["O", 0.9034, 0.6506, 0.0651], ["O", 0.3181, 0.7485, 0.4214], ["O", 0.0116, 0.4319, 0.8328], ["O", 0.9444, 0.7421, 0.4034], ["O", 0.7394, 0.0902, 0.4234], ["Si", 0.6381, 0.7174, 0.4656], ["O", 0.3445, 0.6915, 0.8483], ["Si", 0.0377, 0.4261, 0.9634], ["O", 0.8719, 0.5947, 0.5523], ["Si", 0.5851, 0.4709, 0.424], ["O", 0.8751, 0.0549, 0.8347], ["O", 0.457, 0.7043, 0.6289], ["Si", 0.296, 0.0663, 0.1238], ["Si", 0.4026, 0.3984, 0.278], ["O", 0.0735, 0.3193, 0.3256], ["Si", 0.3799, 0.916, 0.9523], ["Si", 0.1937, 0.339, 0.3749], ["Si", 0.3381, 0.2354, 0.7069], ["O", 0.6611, 0.8878, 0.7754], ["O", 0.211, 0.9642, 0.1399], ["O", 0.0779, 0.5887, 0.4623], ["Si", 0.6168, 0.63, 0.9972], ["O", 0.0128, 0.1085, 0.6743], ["O", 0.2021, 0.5527, 0.8117], ["O", 0.2143, 0.75, 0.2159], ["O", 0.2016, 0.0098, 0.6787], ["Ti", 0.7459, 0.8431, 0.6698], ["O", 0.575, 0.4313, 0.551], ["Si", 0.406, 0.5716, 0.1261], ["O", 0.498, 0.6253, 0.0496], ["O", 0.7364, 0.7779, 0.4051], ["O", 0.3808, 0.0239, 0.03], ["O", 0.7996, 0.0932, 0.2168], ["Si", 0.3663, 0.173, 0.3423], ["Si", 0.4617, 0.0744, 0.5641], ["Si", 0.0776, 0.5297, 0.7729], ["Si", 0.8382, 0.0648, 0.3405], ["O", 0.832, 0.7641, 0.2205], ["Ti", 0.2161, 0.226, 0.9356], ["O", 0.5976, 0.3797, 0.7562], ["O", 0.5905, 0.1057, 0.5788], ["O", 0.9291, 0.393, 0.0293], ["O", 0.307, 0.9284, 0.8436], ["Si", 0.8784, 0.1325, 0.1169], ["O", 0.2858, 0.8065, 0.6558], ["Si", 0.9784, 0.6641, 0.503], ["Si", 0.329, 0.7396, 0.2926], ["Ti", 0.2405, 0.6418, 0.9374], ["O", 0.8323, 0.722, 0.7238], ["O", 0.0109, 0.6443, 0.8078], ["O", 0.8129, 0.2098, 0.0318], ["O", 0.402, 0.1266, 0.6695], ["O", 0.6342, 0.5306, 0.9133], ["Si", 0.2741, 0.8486, 0.1484], ["Si", 0.8982, 0.0515, 0.7048], ["O", 0.8731, 0.9371, 0.3478], ["Ti", 0.9885, 0.7892, 0.7387], ["O", 0.2619, 0.5805, 0.5917], ["O", 0.7393, 0.3881, 0.1261], ["O", 0.3785, 0.8514, 0.2347], ["O", 0.6379, 0.7357, 0.9225], ["O", 0.6878, 0.7018, 0.5963], ["O", 0.9772, 0.2034, 0.1697], ["Ti", 0.8661, 0.9524, 0.9416], ["O", 0.072, 0.4992, 0.6467], ["O", 0.8651, 0.34, 0.2956], ["O", 0.2707, 0.4096, 0.2929], ["Si", 0.6286, 0.8641, 0.9033], ["Si", 0.8072, 0.3418, 0.0203], ["O", 0.6281, 0.5948, 0.424], ["O", 0.4366, 0.447, 0.1601], ["Si", 0.7085, 0.0612, 0.5476], ["O", 0.932, 0.8232, 0.9015], ["O", 0.2401, 0.1721, 0.071], ["O", 0.7525, 0.5208, 0.7282], ["O", 0.1843, 0.4041, 0.4885], ["O", 0.464, 0.4622, 0.3754], ["Si", 0.9657, 0.2547, 0.2922], ["Si", 0.7713, 0.422, 0.2525], ["O", 0.7225, 0.9273, 0.9718], ["Ti", 0.4026, 0.8051, 0.5365], ["Si", 0.2351, 0.8956, 0.7369], ["Si", 0.7873, 0.6203, 0.6506], ["Si", 0.6862, 0.4501, 0.8237], ["O", 0.8023, 0.1045, 0.6317], ["O", 0.3476, 0.0896, 0.2423], ["O", 0.1345, 0.7452, 0.9825], ["O", 0.7606, 0.3697, 0.8991], ["Si", 0.8135, 0.6477, 0.1601], ["O", 0.2095, 0.2215, 0.6678], ["O", 0.8915, 0.9159, 0.6842], ["Si", 0.5059, 0.4175, 0.6657], ["O", 0.5326, 0.7891, 0.4552], ["O", 0.407, 0.3311, 0.6482], ["O", 0.6969, 0.6357, 0.1013], ["O", 0.2511, 0.2207, 0.3889], ["O", 0.1364, 0.3412, 0.9772], ["Si", 0.1387, 0.1194, 0.7163], ["O", 0.3296, 0.2504, 0.8397], ["O", 0.3929, 0.6345, 0.2425], ["O", 0.4354, 0.9471, 0.5667], ["O", 0.1356, 0.1357, 0.8493], ["Ti", 0.3511, 0.6348, 0.7041], ["O", 0.4368, 0.2717, 0.2891], ["O", 0.2972, 0.5709, 0.0523], ["Ti", 0.0054, 0.6855, 0.9651], ["O", 0.4274, 0.1213, 0.4453], ["O", 0.1142, 0.8497, 0.7748], ["O", 0.9379, 0.149, 0.3696], ["O", 0.7079, 0.9286, 0.5591], ["O", 0.9226, 0.0235, 0.0567], ["O", 0.506, 0.9013, 0.9209], ["O", 0.0776, 0.549, 0.9917]]}, "structure_after_r2scan": {"lattice_angstrom": [[12.221, -0.194, 0.158], [-0.194, 12.52, -0.039], [0.158, -0.039, 12.027]], "sites_fractional": [["O", 0.0258, 0.7408, 0.6015], ["O", 0.3247, 0.8256, 0.0325], ["O", 0.8253, 0.5384, 0.2488], ["O", 0.6728, 0.4086, 0.348], ["O", 0.4389, 0.5221, 0.7221], ["Si", 0.8533, 0.8053, 0.3385], ["Si", 0.1551, 0.5256, 0.5381], ["O", 0.8909, 0.6342, 0.0534], ["O", 0.3153, 0.7517, 0.4284], ["O", 0.0093, 0.4347, 0.8297], ["O", 0.9516, 0.7491, 0.4008], ["O", 0.7376, 0.0737, 0.4159], ["Si", 0.6398, 0.7147, 0.4644], ["O", 0.338, 0.6904, 0.8529], ["Si", 0.0377, 0.4277, 0.9612], ["O", 0.8732, 0.5998, 0.5456], ["Si", 0.5857, 0.4732, 0.4262], ["O", 0.8761, 0.0467, 0.8291], ["O", 0.4547, 0.7097, 0.6374], ["Si", 0.2917, 0.0685, 0.1243], ["Si", 0.4056, 0.4003, 0.2768], ["O", 0.0763, 0.3102, 0.3261], ["Si", 0.3816, 0.919, 0.9544], ["Si", 0.1946, 0.3381, 0.3756], ["Si", 0.3395, 0.2328, 0.7058], ["O", 0.6684, 0.882, 0.7841], ["O", 0.2103, 0.9644, 0.1493], ["O", 0.0816, 0.5941, 0.4525], ["Si", 0.6173, 0.6339, 0.0074], ["O", 0.0177, 0.0979, 0.664], ["O", 0.1992, 0.5546, 0.8057], ["O", 0.2118, 0.7542, 0.2231], ["O", 0.2073, 0.0092, 0.6804], ["Ti", 0.7457, 0.8377, 0.6698], ["O", 0.5761, 0.4406, 0.5568], ["Si", 0.4025, 0.576, 0.1301], ["O", 0.4931, 0.6345, 0.0507], ["O", 0.7422, 0.7762, 0.4055], ["O", 0.3786, 0.0284, 0.0288], ["O", 0.7993, 0.0896, 0.2071], ["Si", 0.3689, 0.1799, 0.3427], ["Si", 0.4638, 0.0755, 0.5605], ["Si", 0.0739, 0.5336, 0.7687], ["Si", 0.8385, 0.057, 0.3299], ["O", 0.8406, 0.7523, 0.2167], ["Ti", 0.2073, 0.2249, 0.9356], ["O", 0.5902, 0.3886, 0.7651], ["O", 0.5941, 0.1005, 0.5775], ["O", 0.9282, 0.3935, 0.03], ["O", 0.3138, 0.9277, 0.8422], ["Si", 0.8789, 0.1367, 0.1071], ["O", 0.2828, 0.8087, 0.6559], ["Si", 0.9836, 0.668, 0.4969], ["Si", 0.3264, 0.743, 0.2969], ["Ti", 0.2329, 0.6357, 0.9429], ["O", 0.8325, 0.7209, 0.7226], ["O", 0.0091, 0.6455, 0.8059], ["O", 0.8132, 0.2111, 0.0229], ["O", 0.4058, 0.1287, 0.6688], ["O", 0.6371, 0.541, 0.9168], ["Si", 0.2733, 0.853, 0.1557], ["Si", 0.9008, 0.0423, 0.6969], ["O", 0.8762, 0.9335, 0.3326], ["Ti", 0.9887, 0.7893, 0.737], ["O", 0.2619, 0.5844, 0.5856], ["O", 0.7394, 0.379, 0.1325], ["O", 0.3788, 0.8539, 0.2397], ["O", 0.6481, 0.7433, 0.9436], ["O", 0.6868, 0.6963, 0.5967], ["O", 0.9746, 0.2105, 0.1625], ["Ti", 0.8704, 0.9508, 0.9416], ["O", 0.0652, 0.5081, 0.6397], ["O", 0.8669, 0.337, 0.3022], ["O", 0.273, 0.4062, 0.2889], ["Si", 0.6332, 0.8663, 0.9159], ["Si", 0.8059, 0.341, 0.0201], ["O", 0.6291, 0.5956, 0.4171], ["O", 0.4416, 0.4569, 0.1607], ["Si", 0.7087, 0.0507, 0.5444], ["O", 0.9304, 0.8199, 0.9045], ["O", 0.231, 0.1673, 0.0707], ["O", 0.7536, 0.5218, 0.7271], ["O", 0.1797, 0.4097, 0.4859], ["O", 0.4641, 0.4609, 0.3793], ["Si", 0.9646, 0.2524, 0.2909], ["Si", 0.775, 0.4158, 0.2583], ["O", 0.726, 0.9353, 0.9813], ["Ti", 0.4036, 0.8071, 0.5401], ["Si", 0.2358, 0.8971, 0.7385], ["Si", 0.7875, 0.6204, 0.6478], ["Si", 0.6845, 0.4563, 0.8285], ["O", 0.8069, 0.0938, 0.6241], ["O", 0.3447, 0.0975, 0.2422], ["O", 0.1319, 0.7413, 0.9864], ["O", 0.7555, 0.3767, 0.9027], ["Si", 0.8118, 0.6362, 0.1622], ["O", 0.2128, 0.2157, 0.663], ["O", 0.8934, 0.9093, 0.6767], ["Si", 0.5025, 0.4221, 0.6716], ["O", 0.5353, 0.7838, 0.4569], ["O", 0.4081, 0.3312, 0.6498], ["O", 0.6885, 0.6253, 0.1179], ["O", 0.2565, 0.2276, 0.3966], ["O", 0.1343, 0.344, 0.9725], ["Si", 0.1403, 0.1142, 0.7127], ["O", 0.3257, 0.2466, 0.8412], ["O", 0.3866, 0.6381, 0.2483], ["O", 0.4342, 0.9504, 0.559], ["O", 0.1282, 0.1342, 0.8476], ["Ti", 0.3467, 0.6328, 0.7063], ["O", 0.4399, 0.277, 0.2837], ["O", 0.2927, 0.57, 0.0588], ["Ti", 0.0004, 0.6858, 0.9634], ["O", 0.4324, 0.1279, 0.4429], ["O", 0.1122, 0.8543, 0.7796], ["O", 0.9356, 0.1438, 0.3625], ["O", 0.7039, 0.9216, 0.5618], ["O", 0.9315, 0.033, 0.0471], ["O", 0.5097, 0.9009, 0.9303], ["O", 0.0777, 0.5501, 0.9893]]}, "run_times": ["r²SCAN and HSE06 on the channel in our DFT code, 2 runs (3 to 12 atoms): 10 to 58 s each on 16 vCPUs (AMD EPYC).", "melt, quench and vibrations of the glass with PET-MAD, 6 runs (120 atoms): 1,881 to 2,859 s each on 4 vCPUs (AMD EPYC).", "r²SCAN relaxation of the glass in our DFT code, 6 runs (120 atoms): 203 to 392 s each on 16 vCPUs (AMD EPYC).", "levels of the glass in our DFT code, once with HSE06 and twice with dielectric-dependent PBE0, 6 runs (120 atoms): 291 to 526 s each on 16 vCPUs (AMD EPYC, Intel Xeon).", "melt and quench of the film with PET-MAD, 16 runs (147 atoms): 1,664 to 4,268 s each on 4 vCPUs (AMD EPYC).", "relaxation of the sheet on the film with PET-MAD and D3, 16 runs (183 atoms): 338 to 1,310 s each on 4 vCPUs (AMD EPYC).", "r²SCAN+rVV10 relaxation of the stack in our DFT code, 16 runs (183 atoms): 90 to 190 s each on 16 vCPUs (AMD EPYC, Intel Xeon)."]}